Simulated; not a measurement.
{"material": "Pd₃B on GaN(10-10)", "family": "contacts to nitride semiconductors", "design": {"semiconductor": "GaN", "face": "(10-10)", "contact": "Pd3B"}, "name": "Pd₃B on GaN(10-10)", "semiconductor": "GaN", "semiconductor_face": "(10-10)", "contact": "Pd3B", "contact_structure": "relaxed from COD 1511295", "contact_space_group": "Pnma", "spin": "none, so any magnetic order is left out", "terminating_element": null, "segregated_element": null, "method": "Periodic cells of alternating semiconductor and contact, each with two interfaces and its own orientation of the contact, which takes the strain. The learned potential PET-MAD chose each cell's endings and arrangement. Our DFT code then relaxed all but the semiconductor's middle in r²SCAN (PAW, 480 eV). A barrier joins r²SCAN's Fermi level to the bulk's HSE06 band edges through the electrostatic potential in that middle, with spin–orbit coupling in the valence edge. It and the interface energy are means of the cell's two interfaces. The interface energy is against the bulk semiconductor and the strained contact, whose strain energy is the learned potential's, at the chemical potentials given, which are in the middle of any range that is left free, and against the pure element for any added atoms. That with no reservoir has each cell at the potentials that favour it least, of those that the two crystals allow. A relaxation has settled once its forces are under 0.12 eV/Å and the next step promises under 0.03 eV, or once they are under 0.35 eV/Å and two steps have gained under 0.03 eV.", "check_against_measurements": {"summary": "This method failed its comparison with measurements on such contacts. Against published electron barriers of 13 contacts on GaN and AlN, it was 1.16 eV off (root mean square), though studies of n-type and p-type layers differ by more than that among themselves. Within one study, the difference between two contacts was 1.00 eV off, which is worse than the 0.42 eV of predicting none. AlGaN₂, BN, most compounds and interface energies are unchecked. That comparison came before the search was made to favour stoichiometric faces, and a rerun of most of its cases was still worse than predicting none. The calculated gaps of GaN and AlN are 3.15 and 5.61 eV, against a measured 3.43 (Liu et al., MRS Proceedings) and 6.02 (Physical Review B 82, 075208, 2010). So these values are this method's, and aren't known to be a real contact's.", "properties": {}}, "notes": ["every interface is clean and at 0 K; the search lets the outer 3 to 4 Å of each crystal mix, which for a reactive metal can take up most or all of the contact, as that may be only 11 Å thick", "the search is short and can miss the lowest arrangement, and the barriers have no image lowering or band bending", "the k-mesh is shifted to leave out the zone's centre, so states at a band's very edge aren't sampled; a negative barrier means that the Fermi level lies in the band, and its size is rough", "VASP supplied the band edges' small steps from the k-mesh to the true extrema, and the spin–orbit shift", "in choosing the cells, any more or less N than a stoichiometric face has was priced at whichever end of the semiconductor's range of chemical potentials favours it least"], "electron_barrier_eV": 1.0, "hole_barrier_eV": 2.15, "hse06_band_gap_eV": 3.15, "interface_energy_J_per_m2": 1.53, "interface_energy_with_no_reservoir_J_per_m2": 1.63, "values_are": "means over the cells", "cells_without_a_result": 0, "barrier_standard_error_eV": 0.16, "barrier_standard_error_is": "from the 0.27 eV by which such a contact's cells usually scatter", "chemical_potentials_against_the_elements_eV": {"Ga": -0.65, "N": -0.65, "Pd": -0.18, "B": -0.55}, "cells": [{"contact_face": "(110)", "contact_strains_percent": [6.9, 1.8], "area_angstrom2": 49.7, "formula": "B13Ga48N48Pd35", "electron_barrier_eV": 1.01, "hole_barrier_eV": 2.14, "interface_energy_J_per_m2": 1.53, "rough_electron_barriers_at_the_semiconductors_upper_and_lower_faces_from_the_field_in_its_middle_eV": [1.22, 0.8], "k_mesh": [6, 4, 1], "largest_force_eV_per_angstrom": 0.099, "relaxation_settled": true, "thickest_mixed_layer_angstrom": 0.0, "contact_atoms": 48, "contact_atoms_over_3.6_angstrom_from_the_semiconductors": 30, "structure_from_the_learned_potential": {"lattice_angstrom": [[0.0, 5.194, 0.0], [-9.565, 0.0, 0.0], [3.831, 2.268, 35.046]], "species": ["Pd", "Pd", "Pd", "Pd", "B", "Pd", "B", "Pd", "Pd", "Pd", "Pd", "Pd", "Pd", "B", "B", "Ga", "N", "Ga", "Ga", "N", "N", "Ga", "N", "N", "Ga", "N", "Ga", "N", "Ga", "Ga", "N", "Ga", "N", "N", "N", "N", "Ga", "Ga", "Ga", "Ga", "N", "Ga", "N", "Ga", "N", "Ga", "N", "Ga", "N", "Ga", "N", "Ga", "N", "Ga", "N", "Ga", "N", "Ga", "N", "Ga", "N", "Ga", "N", "Ga", "N", "Ga", "N", "Ga", "N", "Ga", "N", "Ga", "N", "Ga", "N", "Ga", "N", "Ga", "N", "Ga", "N", "Ga", "N", "Ga", "N", "Ga", "N", "Ga", "Ga", "Ga", "N", "N", "N", "N", "Ga", "N", "N", "Ga", "Ga", "Ga", "N", "Ga", "Ga", "N", "N", "N", "N", "Ga", "Ga", "N", "Ga", "B", "Pd", "Pd", "Pd", "Pd", "Pd", "B", "Pd", "B", "Pd", "Pd", "Pd", "Pd", "B", "Pd", "Pd", "B", "Pd", "Pd", "Pd", "Pd", "B", "Pd", "Pd", "B", "Pd", "Pd", "Pd", "Pd", "B", "Pd", "Pd", "B"], "cartesian_positions_angstrom": [[-5.444, 3.198, -14.704], [-3.96, 0.61, -14.492], [-2.552, 3.164, -14.45], [-0.966, 0.72, -14.433], [-5.994, 0.841, -13.874], [-7.74, 2.022, -13.627], [-2.381, 4.856, -13.25], [-0.348, 3.688, -12.903], [-7.143, 4.66, -12.648], [-4.094, 4.109, -12.295], [-2.73, 1.417, -12.14], [-5.424, 1.678, -12.102], [-9.563, 1.101, -11.908], [-8.24, 2.833, -11.59], [-1.379, 2.743, -11.331], [-7.97, 0.044, -10.221], [-7.991, 3.207, -10.213], [-4.792, 5.213, -10.139], [-1.606, 0.089, -10.141], [-4.776, 3.25, -10.15], [-1.565, 3.295, -10.039], [-6.344, 2.59, -9.269], [-6.406, 0.636, -9.23], [-3.198, 0.651, -9.173], [-3.247, 2.603, -9.196], [-9.546, 0.627, -9.152], [-9.528, 2.57, -9.115], [-6.389, 3.225, -7.411], [-6.386, 5.183, -7.371], [-3.191, 5.187, -7.336], [-3.187, 3.234, -7.359], [-9.559, 5.18, -7.309], [-9.553, 3.232, -7.33], [-4.797, 0.636, -6.451], [-1.596, 0.635, -6.431], [-7.96, 0.634, -6.432], [-4.793, 2.595, -6.449], [-1.604, 2.588, -6.424], [-7.95, 2.587, -6.424], [-4.785, 0.001, -4.598], [-4.787, 3.237, -4.615], [-1.595, -0.001, -4.584], [-1.594, 3.239, -4.601], [-7.967, -0.001, -4.585], [-7.967, 3.238, -4.602], [-6.377, 2.599, -3.682], [-6.377, 0.642, -3.682], [-3.188, 2.599, -3.682], [-3.188, 0.642, -3.682], [0.0, 2.599, -3.682], [0.0, 0.642, -3.682], [-3.188, 0.002, -1.841], [-3.188, 3.239, -1.841], [0.0, 0.002, -1.841], [0.0, 3.239, -1.841], [-6.377, 0.002, -1.841], [-6.377, 3.239, -1.841], [-4.783, 2.599, -0.92], [-4.783, 0.642, -0.92], [-1.594, 2.599, -0.92], [-1.594, 0.642, -0.92], [-7.971, 2.599, -0.92], [-7.971, 0.642, -0.92], [-1.594, 0.002, 0.92], [-1.594, 3.239, 0.92], [-7.971, 0.002, 0.92], [-7.971, 3.239, 0.92], [-4.783, 0.002, 0.92], [-4.783, 3.239, 0.92], [-3.188, 2.599, 1.841], [-3.188, 0.642, 1.841], [0.0, 2.599, 1.841], [0.0, 0.642, 1.841], [-6.377, 2.599, 1.841], [-6.377, 0.642, 1.841], [0.0, 0.002, 3.682], [0.0, 3.239, 3.682], [-6.377, 0.002, 3.682], [-6.377, 3.239, 3.682], [-3.188, 0.002, 3.682], [-3.188, 3.239, 3.682], [-1.59, 2.6, 4.594], [-1.59, 0.645, 4.594], [-7.969, 2.599, 4.596], [-7.972, 0.643, 4.598], [-4.787, 2.599, 4.598], [-4.788, 0.643, 4.598], [-7.972, 5.193, 6.427], [-1.586, 5.201, 6.426], [-4.794, 5.199, 6.433], [-1.576, 3.244, 6.44], [-7.964, 3.24, 6.444], [-4.8, 3.241, 6.448], [-3.188, 0.649, 7.307], [-3.186, 2.595, 7.316], [-6.401, 0.641, 7.366], [-9.55, 0.646, 7.362], [-9.548, 2.6, 7.357], [-6.386, 2.595, 7.38], [-3.187, 5.219, 9.155], [-3.179, 3.28, 9.15], [-6.366, 5.19, 9.198], [-0.031, 5.203, 9.192], [-9.523, 3.263, 9.214], [-6.397, 3.243, 9.258], [-4.79, 0.706, 9.94], [-1.599, 0.693, 9.992], [-1.593, 2.613, 10.067], [-4.746, 2.612, 10.093], [-7.977, 0.671, 10.204], [-7.982, 2.701, 10.294], [-8.012, 0.15, 11.504], [-4.689, 0.272, 11.984], [-1.867, 0.41, 12.071], [-3.147, 3.035, 12.148], [-0.291, 3.111, 12.277], [-6.992, 3.829, 12.44], [-4.864, 2.096, 12.894], [-8.997, 0.529, 13.276], [-1.343, 1.821, 13.577], [-6.445, 1.306, 13.941], [-4.842, 3.796, 14.195], [-3.358, 1.193, 14.268], [-1.846, 3.978, 14.425], [-6.783, 4.462, 14.712], [-8.56, 3.145, 14.721], [-1.001, 1.322, 15.578], [-3.151, 4.89, 15.833], [-8.013, 0.328, 16.084], [-5.122, 0.412, 16.322], [-6.398, 2.973, 16.356], [-3.467, 2.885, 16.524], [-8.535, 2.386, 16.7], [-0.738, 3.828, 16.936], [-2.754, 0.446, 17.729], [-4.886, 1.967, 17.843], [-0.074, 1.297, 18.223], [-6.796, 1.14, 18.441], [-8.052, 3.742, 18.382], [-5.02, 3.995, 18.654], [-0.432, 4.453, 18.948], [-2.393, 3.045, 19.115], [-4.467, 1.339, 19.83], [-6.198, 5.043, 20.066]]}, "structure_relaxed_in_r2scan": {"lattice_angstrom": [[0.0, 5.194, 0.0], [-9.565, 0.0, 0.0], [3.787, 2.236, 35.019]], "species": ["Pd", "Pd", "Pd", "Pd", "B", "Pd", "B", "Pd", "Pd", "Pd", "Pd", "Pd", "Pd", "B", "B", "Ga", "N", "Ga", "Ga", "N", "N", "Ga", "N", "N", "Ga", "N", "Ga", "N", "Ga", "Ga", "N", "Ga", "N", "N", "N", "N", "Ga", "Ga", "Ga", "Ga", "N", "Ga", "N", "Ga", "N", "Ga", "N", "Ga", "N", "Ga", "N", "Ga", "N", "Ga", "N", "Ga", "N", "Ga", "N", "Ga", "N", "Ga", "N", "Ga", "N", "Ga", "N", "Ga", "N", "Ga", "N", "Ga", "N", "Ga", "N", "Ga", "N", "Ga", "N", "Ga", "N", "Ga", "N", "Ga", "N", "Ga", "N", "Ga", "Ga", "Ga", "N", "N", "N", "N", "Ga", "N", "N", "Ga", "Ga", "Ga", "N", "Ga", "Ga", "N", "N", "N", "N", "Ga", "Ga", "N", "Ga", "B", "Pd", "Pd", "Pd", "Pd", "Pd", "B", "Pd", "B", "Pd", "Pd", "Pd", "Pd", "B", "Pd", "Pd", "B", "Pd", "Pd", "Pd", "Pd", "B", "Pd", "Pd", "B", "Pd", "Pd", "Pd", "Pd", "B", "Pd", "Pd", "B"], "cartesian_positions_angstrom": [[-5.443, 3.242, -14.678], [-3.961, 0.652, -14.488], [-2.555, 3.217, -14.499], [-0.97, 0.75, -14.449], [-5.982, 0.868, -13.874], [-7.715, 2.07, -13.598], [-2.374, 4.886, -13.274], [-0.367, 3.741, -12.884], [-7.226, 4.702, -12.642], [-4.028, 4.09, -12.275], [-2.708, 1.436, -12.156], [-5.404, 1.666, -12.095], [-9.544, 1.172, -11.928], [-8.185, 2.925, -11.599], [-1.384, 2.777, -11.338], [-7.979, 0.059, -10.231], [-7.993, 3.209, -10.187], [-4.794, 5.219, -10.168], [-1.603, 0.106, -10.172], [-4.781, 3.252, -10.15], [-1.57, 3.297, -10.034], [-6.345, 2.594, -9.267], [-6.406, 0.641, -9.221], [-3.2, 0.652, -9.17], [-3.252, 2.602, -9.201], [-9.552, 0.634, -9.142], [-9.532, 2.574, -9.118], [-6.389, 3.229, -7.403], [-6.386, 5.186, -7.375], [-3.192, 5.188, -7.345], [-3.188, 3.235, -7.356], [-9.561, 5.182, -7.316], [-9.554, 3.233, -7.326], [-4.796, 0.637, -6.447], [-1.597, 0.635, -6.427], [-7.962, 0.634, -6.428], [-4.794, 2.595, -6.452], [-1.605, 2.588, -6.428], [-7.95, 2.586, -6.428], [-4.786, 0.001, -4.601], [-4.786, 3.237, -4.612], [-1.596, -0.002, -4.587], [-1.594, 3.238, -4.599], [-7.967, -0.002, -4.588], [-7.968, 3.237, -4.6], [-6.377, 2.599, -3.682], [-6.377, 0.642, -3.682], [-3.188, 2.599, -3.682], [-3.188, 0.642, -3.682], [0.0, 2.599, -3.682], [0.0, 0.642, -3.682], [-3.188, 0.002, -1.841], [-3.188, 3.239, -1.841], [0.0, 0.002, -1.841], [0.0, 3.239, -1.841], [-6.377, 0.002, -1.841], [-6.377, 3.239, -1.841], [-4.783, 2.599, -0.92], [-4.783, 0.642, -0.92], [-1.594, 2.599, -0.92], [-1.594, 0.642, -0.92], [-7.971, 2.599, -0.92], [-7.971, 0.642, -0.92], [-1.594, 0.002, 0.92], [-1.594, 3.239, 0.92], [-7.971, 0.002, 0.92], [-7.971, 3.239, 0.92], [-4.783, 0.002, 0.92], [-4.783, 3.239, 0.92], [-3.188, 2.599, 1.841], [-3.188, 0.642, 1.841], [0.0, 2.599, 1.841], [0.0, 0.642, 1.841], [-6.377, 2.599, 1.841], [-6.377, 0.642, 1.841], [0.0, 0.002, 3.682], [0.0, 3.239, 3.682], [-6.377, 0.002, 3.682], [-6.377, 3.239, 3.682], [-3.188, 0.002, 3.682], [-3.188, 3.239, 3.682], [-1.589, 2.597, 4.596], [-1.588, 0.643, 4.591], [-7.969, 2.596, 4.6], [-7.971, 0.642, 4.593], [-4.787, 2.598, 4.6], [-4.787, 0.642, 4.594], [-7.966, 5.189, 6.427], [-1.579, 5.195, 6.428], [-4.789, 5.195, 6.434], [-1.569, 3.239, 6.437], [-7.957, 3.237, 6.443], [-4.793, 3.238, 6.444], [-3.18, 0.645, 7.297], [-3.18, 2.589, 7.32], [-6.396, 0.636, 7.358], [-9.542, 0.642, 7.357], [-9.541, 2.594, 7.365], [-6.378, 2.59, 7.388], [-3.177, 5.214, 9.153], [-3.164, 3.274, 9.14], [-6.36, 5.188, 9.197], [-0.014, 5.198, 9.194], [-9.509, 3.258, 9.212], [-6.378, 3.242, 9.25], [-4.777, 0.707, 9.926], [-1.587, 0.696, 9.969], [-1.58, 2.611, 10.086], [-4.732, 2.61, 10.114], [-7.97, 0.667, 10.209], [-7.959, 2.703, 10.323], [-8.009, 0.113, 11.505], [-4.75, 0.294, 11.986], [-1.864, 0.488, 12.064], [-3.148, 3.085, 12.139], [-0.287, 3.118, 12.295], [-7.03, 3.809, 12.493], [-4.956, 2.195, 12.764], [-8.971, 0.55, 13.258], [-1.387, 1.887, 13.593], [-6.408, 1.332, 13.97], [-4.832, 3.81, 14.182], [-3.403, 1.192, 14.231], [-1.854, 3.987, 14.412], [-6.76, 4.492, 14.746], [-8.606, 3.147, 14.761], [-1.065, 1.305, 15.565], [-3.138, 4.92, 15.819], [-8.056, 0.334, 16.069], [-5.127, 0.429, 16.312], [-6.391, 2.99, 16.317], [-3.487, 2.897, 16.506], [-8.512, 2.368, 16.706], [-0.795, 3.826, 16.956], [-2.787, 0.456, 17.742], [-4.895, 1.984, 17.843], [-0.119, 1.314, 18.201], [-6.817, 1.158, 18.403], [-8.079, 3.746, 18.328], [-5.053, 4.008, 18.624], [-0.444, 4.472, 18.95], [-2.46, 3.038, 19.117], [-4.522, 1.322, 19.829], [-6.254, 5.052, 20.028]]}}, {"contact_face": "(011)", "contact_strains_percent": [5.7, -5.3], "area_angstrom2": 49.7, "formula": "B15Ga48N48Pd43", "electron_barrier_eV": 1.09, "hole_barrier_eV": 2.06, "interface_energy_J_per_m2": 1.49, "rough_electron_barriers_at_the_semiconductors_upper_and_lower_faces_from_the_field_in_its_middle_eV": [1.28, 0.9], "k_mesh": [6, 4, 1], "largest_force_eV_per_angstrom": 0.075, "relaxation_settled": true, "thickest_mixed_layer_angstrom": 0.0, "contact_atoms": 58, "contact_atoms_over_3.6_angstrom_from_the_semiconductors": 40, "structure_from_the_learned_potential": {"lattice_angstrom": [[0.0, 5.194, 0.0], [-9.565, 0.0, 0.0], [0.233, 2.128, 37.58]], "species": ["Pd", "Pd", "B", "B", "Pd", "Pd", "Pd", "Pd", "Pd", "Pd", "Pd", "B", "B", "Ga", "Ga", "N", "N", "N", "Ga", "N", "Ga", "N", "Ga", "N", "Ga", "Ga", "N", "Ga", "N", "N", "Ga", "N", "N", "N", "Ga", "Ga", "Ga", "Ga", "N", "Ga", "N", "Ga", "N", "Ga", "N", "Ga", "N", "Ga", "N", "Ga", "N", "Ga", "N", "Ga", "N", "Ga", "N", "Ga", "N", "Ga", "N", "Ga", "N", "Ga", "N", "Ga", "N", "Ga", "N", "Ga", "N", "Ga", "N", "Ga", "N", "Ga", "N", "Ga", "N", "Ga", "N", "Ga", "N", "Ga", "N", "Ga", "Ga", "Ga", "N", "N", "N", "Ga", "N", "N", "N", "Ga", "Ga", "N", "Ga", "Ga", "N", "Ga", "N", "Ga", "N", "N", "N", "Ga", "Ga", "B", "Pd", "Pd", "Pd", "Pd", "Pd", "Pd", "Pd", "Pd", "B", "B", "Pd", "Pd", "Pd", "Pd", "B", "B", "Pd", "Pd", "Pd", "Pd", "Pd", "Pd", "Pd", "Pd", "B", "B", "Pd", "Pd", "Pd", "Pd", "B", "B", "Pd", "Pd", "Pd", "Pd", "Pd", "Pd", "Pd", "Pd", "B", "B", "Pd", "Pd"], "cartesian_positions_angstrom": [[-5.981, 3.985, -14.645], [-1.139, 5.152, -14.187], [-4.502, 0.183, -13.864], [-9.02, 3.888, -13.76], [-0.947, 2.468, -13.229], [-5.653, 1.835, -13.035], [-3.33, 3.756, -12.924], [-8.266, 0.353, -12.738], [-8.01, 2.928, -12.136], [-3.155, 1.114, -12.02], [-5.797, 4.568, -12.12], [-1.922, 2.785, -11.45], [-4.557, 2.812, -11.441], [-1.654, 0.092, -10.246], [-7.943, 5.212, -10.24], [-1.628, 3.267, -10.145], [-7.965, 3.279, -10.054], [-4.736, 3.19, -10.058], [-4.717, 0.066, -10.053], [-0.027, 0.643, -9.314], [-9.544, 2.59, -9.255], [-6.368, 0.645, -9.212], [-6.411, 2.585, -9.198], [-3.158, 0.631, -9.084], [-3.158, 2.569, -9.079], [-0.009, 5.189, -7.423], [-0.017, 3.227, -7.405], [-6.384, 5.185, -7.359], [-6.368, 3.231, -7.364], [-3.182, 3.233, -7.298], [-3.178, 5.178, -7.264], [-7.989, 0.638, -6.476], [-4.797, 0.632, -6.424], [-1.566, 0.637, -6.432], [-7.981, 2.6, -6.457], [-1.568, 2.589, -6.415], [-4.798, 2.585, -6.412], [-4.788, -0.002, -4.579], [-4.784, 3.239, -4.594], [-1.585, 0.0, -4.585], [-1.591, 3.24, -4.595], [-7.975, 0.004, -4.611], [-7.974, 3.237, -4.62], [-6.377, 2.599, -3.682], [-6.377, 0.642, -3.682], [-3.188, 2.599, -3.682], [-3.188, 0.642, -3.682], [0.0, 2.599, -3.682], [0.0, 0.642, -3.682], [-3.188, 0.002, -1.841], [-3.188, 3.239, -1.841], [0.0, 0.002, -1.841], [0.0, 3.239, -1.841], [-6.377, 0.002, -1.841], [-6.377, 3.239, -1.841], [-4.783, 2.599, -0.92], [-4.783, 0.642, -0.92], [-1.594, 2.599, -0.92], [-1.594, 0.642, -0.92], [-7.971, 2.599, -0.92], [-7.971, 0.642, -0.92], [-1.594, 0.002, 0.92], [-1.594, 3.239, 0.92], [-7.971, 0.002, 0.92], [-7.971, 3.239, 0.92], [-4.783, 0.002, 0.92], [-4.783, 3.239, 0.92], [-3.188, 2.599, 1.841], [-3.188, 0.642, 1.841], [0.0, 2.599, 1.841], [0.0, 0.642, 1.841], [-6.377, 2.599, 1.841], [-6.377, 0.642, 1.841], [0.0, 0.002, 3.682], [0.0, 3.239, 3.682], [-6.377, 0.002, 3.682], [-6.377, 3.239, 3.682], [-3.188, 0.002, 3.682], [-3.188, 3.239, 3.682], [-1.597, 2.6, 4.596], [-1.594, 0.644, 4.599], [-7.971, 2.599, 4.591], [-7.972, 0.643, 4.601], [-4.778, 2.599, 4.595], [-4.784, 0.643, 4.596], [-4.776, 5.196, 6.43], [-1.601, 5.2, 6.433], [-7.971, 5.196, 6.435], [-4.769, 3.242, 6.436], [-7.972, 3.241, 6.437], [-1.603, 3.245, 6.441], [-6.362, 2.595, 7.322], [-6.378, 0.644, 7.348], [-3.189, 0.64, 7.352], [0.0, 0.65, 7.357], [-0.011, 2.602, 7.328], [-3.186, 2.594, 7.38], [-6.347, 3.252, 9.158], [-6.306, 5.194, 9.179], [-0.06, 5.224, 9.193], [-0.023, 3.276, 9.186], [-3.19, 5.207, 9.211], [-3.187, 3.248, 9.232], [-7.953, 2.686, 10.017], [-7.96, 0.692, 10.069], [-1.61, 0.715, 10.062], [-4.778, 0.645, 10.106], [-4.782, 2.575, 10.204], [-1.602, 2.646, 10.193], [-7.961, 0.446, 11.472], [-4.426, 4.502, 11.786], [-9.099, 3.876, 11.897], [-1.993, 0.575, 12.14], [-6.76, 2.427, 12.22], [-1.959, 3.213, 12.815], [-6.713, 5.0, 13.072], [-9.091, 1.15, 13.192], [-4.285, 2.015, 13.254], [-0.958, 4.815, 13.786], [-5.642, 3.376, 13.93], [-4.09, 4.76, 14.451], [-8.895, 3.55, 14.516], [-6.652, 1.78, 14.909], [-1.856, 1.284, 14.798], [-5.115, 0.708, 15.887], [-9.908, 2.365, 15.896], [-1.729, 3.935, 15.718], [-6.459, 4.304, 15.811], [-4.166, 2.555, 16.182], [-8.957, 0.525, 16.22], [-8.463, 3.104, 17.293], [-3.684, 5.176, 17.268], [-1.559, 1.858, 17.602], [-6.321, 1.205, 17.62], [-3.049, 3.308, 17.892], [-7.806, 4.958, 17.938], [-1.122, 4.486, 18.413], [-5.934, 3.738, 18.48], [-3.854, 1.913, 19.199], [-8.697, 1.174, 19.181], [-1.906, 0.729, 19.69], [-6.857, 2.382, 19.755], [-8.307, 3.825, 20.067], [-3.422, 4.478, 19.969], [-1.324, 2.594, 20.397], [-6.138, 0.533, 20.275], [-5.65, 3.17, 21.418], [-0.85, 5.17, 21.466], [-8.175, 1.722, 21.888], [-3.272, 1.358, 21.887], [0.007, 3.296, 21.887], [-4.633, 4.987, 21.617], [-7.929, 4.352, 22.825], [-3.198, 3.878, 22.752]]}, "structure_relaxed_in_r2scan": {"lattice_angstrom": [[0.0, 5.194, 0.0], [-9.565, 0.0, 0.0], [0.329, 2.073, 37.526]], "species": ["Pd", "Pd", "B", "B", "Pd", "Pd", "Pd", "Pd", "Pd", "Pd", "Pd", "B", "B", "Ga", "Ga", "N", "N", "N", "Ga", "N", "Ga", "N", "Ga", "N", "Ga", "Ga", "N", "Ga", "N", "N", "Ga", "N", "N", "N", "Ga", "Ga", "Ga", "Ga", "N", "Ga", "N", "Ga", "N", "Ga", "N", "Ga", "N", "Ga", "N", "Ga", "N", "Ga", "N", "Ga", "N", "Ga", "N", "Ga", "N", "Ga", "N", "Ga", "N", "Ga", "N", "Ga", "N", "Ga", "N", "Ga", "N", "Ga", "N", "Ga", "N", "Ga", "N", "Ga", "N", "Ga", "N", "Ga", "N", "Ga", "N", "Ga", "Ga", "Ga", "N", "N", "N", "Ga", "N", "N", "N", "Ga", "Ga", "N", "Ga", "Ga", "N", "Ga", "N", "Ga", "N", "N", "N", "Ga", "Ga", "B", "Pd", "Pd", "Pd", "Pd", "Pd", "Pd", "Pd", "Pd", "B", "B", "Pd", "Pd", "Pd", "Pd", "B", "B", "Pd", "Pd", "Pd", "Pd", "Pd", "Pd", "Pd", "Pd", "B", "B", "Pd", "Pd", "Pd", "Pd", "B", "B", "Pd", "Pd", "Pd", "Pd", "Pd", "Pd", "Pd", "Pd", "B", "B", "Pd", "Pd"], "cartesian_positions_angstrom": [[-6.095, 4.086, -14.637], [-1.152, 5.197, -14.142], [-4.5, 0.228, -13.879], [-8.996, 3.962, -13.783], [-0.918, 2.518, -13.223], [-5.638, 1.923, -13.051], [-3.287, 3.774, -12.864], [-8.216, 0.431, -12.752], [-7.988, 3.023, -12.16], [-3.107, 1.152, -12.079], [-5.718, 4.652, -12.163], [-1.882, 2.821, -11.454], [-4.616, 2.9, -11.45], [-1.664, 0.109, -10.276], [-7.943, 5.209, -10.257], [-1.62, 3.272, -10.133], [-7.952, 3.283, -10.041], [-4.739, 3.174, -10.04], [-4.72, 0.076, -10.063], [-0.026, 0.645, -9.315], [-9.532, 2.593, -9.26], [-6.375, 0.642, -9.196], [-6.409, 2.58, -9.189], [-3.164, 0.632, -9.079], [-3.158, 2.568, -9.084], [-0.01, 5.187, -7.436], [-0.015, 3.228, -7.401], [-6.387, 5.181, -7.36], [-6.368, 3.229, -7.35], [-3.181, 3.232, -7.298], [-3.179, 5.177, -7.273], [-7.993, 0.636, -6.473], [-4.798, 0.631, -6.42], [-1.565, 0.634, -6.433], [-7.983, 2.596, -6.458], [-1.568, 2.586, -6.42], [-4.796, 2.582, -6.412], [-4.788, -0.004, -4.582], [-4.783, 3.238, -4.59], [-1.584, -0.002, -4.59], [-1.59, 3.238, -4.595], [-7.977, 0.002, -4.615], [-7.974, 3.236, -4.616], [-6.377, 2.599, -3.682], [-6.377, 0.642, -3.682], [-3.188, 2.599, -3.682], [-3.188, 0.642, -3.682], [0.0, 2.599, -3.682], [0.0, 0.642, -3.682], [-3.188, 0.002, -1.841], [-3.188, 3.239, -1.841], [0.0, 0.002, -1.841], [0.0, 3.239, -1.841], [-6.377, 0.002, -1.841], [-6.377, 3.239, -1.841], [-4.783, 2.599, -0.92], [-4.783, 0.642, -0.92], [-1.594, 2.599, -0.92], [-1.594, 0.642, -0.92], [-7.971, 2.599, -0.92], [-7.971, 0.642, -0.92], [-1.594, 0.002, 0.92], [-1.594, 3.239, 0.92], [-7.971, 0.002, 0.92], [-7.971, 3.239, 0.92], [-4.783, 0.002, 0.92], [-4.783, 3.239, 0.92], [-3.188, 2.599, 1.841], [-3.188, 0.642, 1.841], [0.0, 2.599, 1.841], [0.0, 0.642, 1.841], [-6.377, 2.599, 1.841], [-6.377, 0.642, 1.841], [0.0, 0.002, 3.682], [0.0, 3.239, 3.682], [-6.377, 0.002, 3.682], [-6.377, 3.239, 3.682], [-3.188, 0.002, 3.682], [-3.188, 3.239, 3.682], [-1.598, 2.598, 4.602], [-1.593, 0.642, 4.599], [-7.974, 2.596, 4.596], [-7.973, 0.641, 4.6], [-4.78, 2.596, 4.599], [-4.784, 0.64, 4.595], [-4.783, 5.19, 6.434], [-1.607, 5.196, 6.439], [-7.98, 5.191, 6.439], [-4.778, 3.234, 6.438], [-7.985, 3.236, 6.439], [-1.61, 3.24, 6.444], [-6.375, 2.587, 7.329], [-6.387, 0.637, 7.347], [-3.197, 0.635, 7.347], [-0.005, 0.647, 7.359], [-0.021, 2.597, 7.347], [-3.194, 2.587, 7.389], [-6.368, 3.246, 9.154], [-6.323, 5.186, 9.186], [-0.076, 5.223, 9.203], [-0.04, 3.273, 9.194], [-3.203, 5.198, 9.214], [-3.205, 3.238, 9.232], [-7.97, 2.694, 10.056], [-7.971, 0.688, 10.077], [-1.63, 0.711, 10.053], [-4.789, 0.626, 10.099], [-4.807, 2.556, 10.207], [-1.624, 2.637, 10.223], [-7.978, 0.45, 11.482], [-4.447, 4.455, 11.799], [-9.083, 3.894, 11.955], [-1.983, 0.567, 12.166], [-6.723, 2.446, 12.231], [-1.95, 3.193, 12.774], [-6.719, 5.03, 13.067], [-9.08, 1.198, 13.175], [-4.269, 2.022, 13.314], [-0.954, 4.83, 13.794], [-5.64, 3.39, 13.952], [-4.072, 4.764, 14.44], [-8.874, 3.577, 14.534], [-6.674, 1.798, 14.934], [-1.832, 1.282, 14.84], [-5.083, 0.752, 15.87], [-9.885, 2.364, 15.904], [-1.728, 3.918, 15.649], [-6.445, 4.355, 15.761], [-4.204, 2.616, 16.231], [-8.97, 0.507, 16.257], [-8.409, 3.089, 17.264], [-3.62, 5.236, 17.208], [-1.566, 1.915, 17.627], [-6.339, 1.206, 17.634], [-3.085, 3.353, 17.935], [-7.826, 4.952, 17.989], [-1.098, 4.507, 18.35], [-5.877, 3.77, 18.402], [-3.867, 1.925, 19.221], [-8.738, 1.184, 19.194], [-1.85, 0.76, 19.654], [-6.787, 2.377, 19.655], [-8.277, 3.805, 19.981], [-3.398, 4.53, 19.909], [-1.355, 2.646, 20.416], [-6.194, 0.498, 20.274], [-5.56, 3.127, 21.296], [-0.802, 5.223, 21.415], [-8.152, 1.758, 21.852], [-3.258, 1.332, 21.917], [0.023, 3.334, 21.857], [-4.647, 4.983, 21.604], [-7.871, 4.358, 22.711], [-3.122, 3.884, 22.656]]}}, {"contact_face": "(010)", "contact_strains_percent": [-1.5, -5.3], "area_angstrom2": 49.7, "formula": "B19Ga48N48Pd52", "electron_barrier_eV": 0.9, "hole_barrier_eV": 2.25, "interface_energy_J_per_m2": 1.56, "k_mesh": [6, 4, 1], "largest_force_eV_per_angstrom": 0.088, "relaxation_settled": true, "thickest_mixed_layer_angstrom": 0.0, "contact_atoms": 71, "contact_atoms_over_3.6_angstrom_from_the_semiconductors": 50, "structure_from_the_learned_potential": {"lattice_angstrom": [[0.0, 5.194, 0.0], [-9.565, 0.0, 0.0], [-1.564, 0.814, 40.533]], "species": ["Pd", "Pd", "Pd", "Pd", "Pd", "Pd", "Pd", "B", "Pd", "Pd", "Pd", "B", "Pd", "Pd", "B", "B", "Ga", "Ga", "N", "N", "Ga", "N", "N", "N", "N", "Ga", "Ga", "Ga", "Ga", "Ga", "Ga", "N", "N", "N", "N", "N", "N", "Ga", "Ga", "Ga", "Ga", "N", "Ga", "N", "Ga", "N", "Ga", "N", "Ga", "N", "Ga", "N", "Ga", "N", "Ga", "N", "Ga", "N", "Ga", "N", "Ga", "N", "Ga", "N", "Ga", "N", "Ga", "N", "Ga", "N", "Ga", "N", "Ga", "N", "Ga", "N", "Ga", "N", "Ga", "N", "Ga", "N", "Ga", "N", "Ga", "N", "Ga", "N", "Ga", "Ga", "Ga", "N", "N", "N", "N", "N", "N", "Ga", "Ga", "Ga", "Ga", "Ga", "N", "Ga", "N", "N", "N", "Ga", "N", "Ga", "N", "Ga", "B", "B", "Pd", "Pd", "Pd", "Pd", "Pd", "B", "Pd", "Pd", "Pd", "Pd", "Pd", "Pd", "Pd", "Pd", "Pd", "Pd", "Pd", "B", "B", "B", "B", "Pd", "Pd", "Pd", "Pd", "Pd", "Pd", "Pd", "Pd", "Pd", "Pd", "Pd", "Pd", "B", "B", "B", "B", "Pd", "Pd", "Pd", "Pd", "Pd", "Pd", "Pd", "Pd", "Pd", "Pd", "Pd", "Pd", "B", "B", "B", "B"], "cartesian_positions_angstrom": [[-6.269, 2.277, -14.926], [-2.219, 4.647, -14.953], [-7.283, 4.865, -14.882], [-1.467, 2.077, -14.839], [-4.704, 0.212, -13.988], [-8.632, 2.463, -13.476], [-3.865, 2.868, -13.382], [-0.755, 1.392, -12.971], [-9.135, 5.006, -12.614], [-6.328, 3.763, -12.585], [-2.465, 0.378, -12.399], [-4.455, 1.17, -12.199], [-6.658, 1.133, -12.163], [-1.489, 3.023, -12.105], [-7.822, 2.819, -11.486], [-4.855, 2.698, -11.442], [-7.976, 5.249, -10.227], [-4.774, 0.078, -10.211], [-7.99, 3.216, -10.128], [-4.78, 3.266, -10.129], [-1.604, 5.198, -10.092], [-1.598, 3.282, -9.999], [-9.547, 0.645, -9.23], [-6.375, 0.62, -9.197], [-3.217, 0.655, -9.18], [-0.039, 2.582, -9.186], [-3.159, 2.595, -9.176], [-6.38, 2.567, -9.153], [-9.556, 5.186, -7.366], [-6.376, 5.183, -7.345], [-3.199, 5.19, -7.341], [-6.377, 3.229, -7.359], [-9.553, 3.232, -7.358], [-3.202, 3.237, -7.345], [-1.589, 0.637, -6.455], [-7.97, 0.635, -6.445], [-4.791, 0.637, -6.434], [-1.593, 2.598, -6.434], [-7.975, 2.59, -6.424], [-4.78, 2.591, -6.42], [-4.783, -0.0, -4.588], [-4.785, 3.239, -4.599], [-1.592, 0.003, -4.6], [-1.594, 3.239, -4.605], [-7.971, 0.001, -4.594], [-7.97, 3.238, -4.602], [-6.377, 2.599, -3.682], [-6.377, 0.642, -3.682], [-3.188, 2.599, -3.682], [-3.188, 0.642, -3.682], [0.0, 2.599, -3.682], [0.0, 0.642, -3.682], [-3.188, 0.002, -1.841], [-3.188, 3.239, -1.841], [0.0, 0.002, -1.841], [0.0, 3.239, -1.841], [-6.377, 0.002, -1.841], [-6.377, 3.239, -1.841], [-4.783, 2.599, -0.92], [-4.783, 0.642, -0.92], [-1.594, 2.599, -0.92], [-1.594, 0.642, -0.92], [-7.971, 2.599, -0.92], [-7.971, 0.642, -0.92], [-1.594, 0.002, 0.92], [-1.594, 3.239, 0.92], [-7.971, 0.002, 0.92], [-7.971, 3.239, 0.92], [-4.783, 0.002, 0.92], [-4.783, 3.239, 0.92], [-3.188, 2.599, 1.841], [-3.188, 0.642, 1.841], [0.0, 2.599, 1.841], [0.0, 0.642, 1.841], [-6.377, 2.599, 1.841], [-6.377, 0.642, 1.841], [0.0, 0.002, 3.682], [0.0, 3.239, 3.682], [-6.377, 0.002, 3.682], [-6.377, 3.239, 3.682], [-3.188, 0.002, 3.682], [-3.188, 3.239, 3.682], [-1.593, 2.598, 4.586], [-1.595, 0.644, 4.597], [-7.97, 2.6, 4.6], [-7.974, 0.642, 4.603], [-4.781, 2.601, 4.595], [-4.782, 0.644, 4.606], [-1.588, 5.195, 6.42], [-7.983, 5.195, 6.43], [-4.786, 5.2, 6.436], [-1.591, 3.243, 6.425], [-4.773, 3.243, 6.448], [-7.968, 3.236, 6.456], [-6.388, 0.64, 7.346], [-3.177, 0.652, 7.356], [-0.016, 0.637, 7.364], [-3.169, 2.606, 7.34], [-6.363, 2.592, 7.351], [-0.013, 2.592, 7.349], [-3.156, 5.203, 9.161], [-6.463, 5.197, 9.176], [-0.023, 3.239, 9.183], [-9.541, 5.183, 9.202], [-3.13, 3.268, 9.185], [-6.341, 3.25, 9.221], [-4.824, 0.688, 9.967], [-7.973, 2.597, 10.073], [-8.004, 0.646, 10.104], [-4.723, 2.734, 10.131], [-1.58, 0.652, 10.184], [-1.573, 2.672, 10.256], [-4.766, 0.651, 11.372], [-1.63, 0.202, 11.55], [-7.825, 4.291, 11.985], [-8.668, 1.62, 12.286], [-3.584, 2.145, 12.301], [-3.46, 4.679, 12.422], [-0.979, 3.608, 12.488], [-7.022, 2.67, 12.81], [-5.999, 0.891, 13.023], [-1.419, 0.989, 13.533], [-5.49, 3.526, 13.807], [-7.986, 2.859, 14.71], [-8.638, 0.256, 14.748], [-2.927, 3.09, 14.807], [-3.909, 0.511, 14.855], [-0.623, 2.272, 16.19], [-5.436, 2.282, 16.286], [-1.53, 4.899, 16.225], [-6.332, 4.874, 16.172], [-9.136, 4.1, 16.253], [-4.303, 4.093, 16.168], [-7.451, 1.464, 16.174], [-2.63, 1.536, 16.23], [-7.856, 3.012, 17.574], [-3.087, 3.006, 17.639], [-8.652, 0.422, 17.624], [-3.88, 0.392, 17.631], [-1.487, 1.052, 18.79], [-6.269, 1.055, 18.788], [-0.676, 3.648, 18.776], [-5.484, 3.654, 18.81], [-8.719, 1.774, 20.203], [-3.933, 1.777, 20.198], [-7.806, 4.367, 20.21], [-3.014, 4.372, 20.208], [-1.92, 2.55, 20.198], [-6.714, 2.546, 20.21], [-0.249, 5.145, 20.197], [-5.024, 5.144, 20.22], [-0.682, 3.653, 21.61], [-5.467, 3.636, 21.632], [-1.482, 1.061, 21.622], [-6.278, 1.045, 21.607], [-8.661, 0.402, 22.798], [-3.884, 0.434, 22.758], [-7.869, 2.976, 22.805], [-3.071, 3.026, 22.815], [-0.644, 2.306, 24.192], [-5.378, 2.29, 24.234], [-1.53, 4.87, 24.185], [-6.349, 4.876, 24.132], [-9.091, 4.132, 24.227], [-4.366, 4.11, 24.127], [-7.434, 1.506, 24.294], [-2.623, 1.478, 24.162]]}, "structure_relaxed_in_r2scan": {"lattice_angstrom": [[0.0, 5.194, 0.0], [-9.565, 0.0, 0.0], [-1.537, 0.757, 40.485]], "species": ["Pd", "Pd", "Pd", "Pd", "Pd", "Pd", "Pd", "B", "Pd", "Pd", "Pd", "B", "Pd", "Pd", "B", "B", "Ga", "Ga", "N", "N", "Ga", "N", "N", "N", "N", "Ga", "Ga", "Ga", "Ga", "Ga", "Ga", "N", "N", "N", "N", "N", "N", "Ga", "Ga", "Ga", "Ga", "N", "Ga", "N", "Ga", "N", "Ga", "N", "Ga", "N", "Ga", "N", "Ga", "N", "Ga", "N", "Ga", "N", "Ga", "N", "Ga", "N", "Ga", "N", "Ga", "N", "Ga", "N", "Ga", "N", "Ga", "N", "Ga", "N", "Ga", "N", "Ga", "N", "Ga", "N", "Ga", "N", "Ga", "N", "Ga", "N", "Ga", "N", "Ga", "Ga", "Ga", "N", "N", "N", "N", "N", "N", "Ga", "Ga", "Ga", "Ga", "Ga", "N", "Ga", "N", "N", "N", "Ga", "N", "Ga", "N", "Ga", "B", "B", "Pd", "Pd", "Pd", "Pd", "Pd", "B", "Pd", "Pd", "Pd", "Pd", "Pd", "Pd", "Pd", "Pd", "Pd", "Pd", "Pd", "B", "B", "B", "B", "Pd", "Pd", "Pd", "Pd", "Pd", "Pd", "Pd", "Pd", "Pd", "Pd", "Pd", "Pd", "B", "B", "B", "B", "Pd", "Pd", "Pd", "Pd", "Pd", "Pd", "Pd", "Pd", "Pd", "Pd", "Pd", "Pd", "B", "B", "B", "B"], "cartesian_positions_angstrom": [[-6.309, 2.326, -14.917], [-2.254, 4.682, -14.954], [-7.305, 4.904, -14.891], [-1.496, 2.115, -14.833], [-4.739, 0.25, -13.999], [-8.696, 2.528, -13.444], [-3.931, 2.895, -13.349], [-0.812, 1.404, -12.999], [-9.142, 5.054, -12.608], [-6.349, 3.83, -12.552], [-2.503, 0.375, -12.41], [-4.497, 1.143, -12.175], [-6.716, 1.211, -12.202], [-1.537, 3.013, -12.078], [-7.862, 2.89, -11.492], [-4.872, 2.682, -11.451], [-7.95, 5.27, -10.252], [-4.732, 0.078, -10.233], [-7.986, 3.229, -10.109], [-4.778, 3.251, -10.13], [-1.581, 5.201, -10.119], [-1.595, 3.301, -9.957], [-9.526, 0.651, -9.231], [-6.352, 0.627, -9.204], [-3.186, 0.656, -9.168], [-0.032, 2.589, -9.181], [-3.156, 2.594, -9.172], [-6.371, 2.571, -9.159], [-9.549, 5.188, -7.377], [-6.367, 5.188, -7.362], [-3.187, 5.19, -7.346], [-6.373, 3.232, -7.356], [-9.547, 3.235, -7.346], [-3.202, 3.238, -7.334], [-1.578, 0.64, -6.449], [-7.962, 0.635, -6.446], [-4.784, 0.637, -6.431], [-1.59, 2.598, -6.437], [-7.968, 2.589, -6.428], [-4.78, 2.588, -6.422], [-4.783, -0.001, -4.593], [-4.785, 3.238, -4.594], [-1.591, 0.002, -4.603], [-1.594, 3.239, -4.601], [-7.971, 0.0, -4.6], [-7.968, 3.238, -4.598], [-6.377, 2.599, -3.682], [-6.377, 0.642, -3.682], [-3.188, 2.599, -3.682], [-3.188, 0.642, -3.682], [0.0, 2.599, -3.682], [0.0, 0.642, -3.682], [-3.188, 0.002, -1.841], [-3.188, 3.239, -1.841], [0.0, 0.002, -1.841], [0.0, 3.239, -1.841], [-6.377, 0.002, -1.841], [-6.377, 3.239, -1.841], [-4.783, 2.599, -0.92], [-4.783, 0.642, -0.92], [-1.594, 2.599, -0.92], [-1.594, 0.642, -0.92], [-7.971, 2.599, -0.92], [-7.971, 0.642, -0.92], [-1.594, 0.002, 0.92], [-1.594, 3.239, 0.92], [-7.971, 0.002, 0.92], [-7.971, 3.239, 0.92], [-4.783, 0.002, 0.92], [-4.783, 3.239, 0.92], [-3.188, 2.599, 1.841], [-3.188, 0.642, 1.841], [0.0, 2.599, 1.841], [0.0, 0.642, 1.841], [-6.377, 2.599, 1.841], [-6.377, 0.642, 1.841], [0.0, 0.002, 3.682], [0.0, 3.239, 3.682], [-6.377, 0.002, 3.682], [-6.377, 3.239, 3.682], [-3.188, 0.002, 3.682], [-3.188, 3.239, 3.682], [-1.593, 2.597, 4.589], [-1.596, 0.643, 4.595], [-7.97, 2.599, 4.606], [-7.974, 0.642, 4.601], [-4.781, 2.599, 4.6], [-4.78, 0.642, 4.605], [-1.588, 5.191, 6.426], [-7.981, 5.194, 6.437], [-4.781, 5.196, 6.442], [-1.587, 3.24, 6.422], [-4.771, 3.24, 6.447], [-7.964, 3.235, 6.457], [-6.381, 0.64, 7.341], [-3.174, 0.652, 7.362], [-0.017, 0.636, 7.362], [-3.165, 2.607, 7.35], [-6.36, 2.592, 7.368], [-0.009, 2.59, 7.361], [-3.154, 5.204, 9.176], [-6.461, 5.196, 9.176], [-0.017, 3.235, 9.187], [-9.54, 5.179, 9.208], [-3.12, 3.268, 9.183], [-6.336, 3.25, 9.227], [-4.826, 0.682, 9.981], [-7.97, 2.596, 10.112], [-7.997, 0.645, 10.083], [-4.711, 2.751, 10.164], [-1.576, 0.652, 10.194], [-1.563, 2.685, 10.293], [-4.789, 0.645, 11.388], [-1.623, 0.214, 11.57], [-7.852, 4.339, 11.982], [-8.706, 1.662, 12.327], [-3.603, 2.117, 12.315], [-3.475, 4.661, 12.392], [-1.009, 3.624, 12.528], [-7.058, 2.723, 12.821], [-6.02, 0.933, 13.032], [-1.438, 0.982, 13.522], [-5.506, 3.557, 13.784], [-7.98, 2.879, 14.717], [-8.636, 0.275, 14.764], [-2.964, 3.056, 14.81], [-3.903, 0.486, 14.854], [-0.631, 2.257, 16.169], [-5.431, 2.263, 16.265], [-1.55, 4.882, 16.207], [-6.343, 4.854, 16.18], [-9.164, 4.106, 16.264], [-4.331, 4.093, 16.173], [-7.436, 1.468, 16.167], [-2.625, 1.526, 16.239], [-7.874, 3.019, 17.552], [-3.106, 3.017, 17.624], [-8.651, 0.433, 17.609], [-3.875, 0.404, 17.624], [-1.48, 1.069, 18.771], [-6.27, 1.06, 18.776], [-0.69, 3.662, 18.752], [-5.503, 3.659, 18.788], [-8.729, 1.806, 20.183], [-3.936, 1.814, 20.183], [-7.811, 4.397, 20.195], [-3.018, 4.408, 20.18], [-1.93, 2.573, 20.181], [-6.731, 2.568, 20.184], [-0.247, 5.163, 20.173], [-5.018, 5.166, 20.187], [-0.7, 3.667, 21.585], [-5.484, 3.654, 21.6], [-1.474, 1.07, 21.596], [-6.271, 1.065, 21.581], [-8.654, 0.397, 22.775], [-3.878, 0.434, 22.726], [-7.888, 2.972, 22.784], [-3.09, 3.026, 22.782], [-0.65, 2.279, 24.142], [-5.37, 2.261, 24.19], [-1.551, 4.846, 24.148], [-6.356, 4.851, 24.09], [-9.124, 4.115, 24.189], [-4.395, 4.102, 24.068], [-7.424, 1.497, 24.264], [-2.623, 1.467, 24.117]]}}], "notes_on_the_results": {"notes": ["the search could add or remove atoms at the chemical potentials given, as if from a reservoir, and the interface energy includes what that gained; had the two crystals been their only source, with pure elements left over, the same cells would give 1.63 J/m², or less if those elements reacted in turn"]}, "run_times": ["structure search with the learned potential PET-MAD, 3 runs (144 to 167 atoms): 582 to 843 s each on 16 vCPUs (AMD EPYC, Intel Xeon).", "r²SCAN relaxation in our DFT code, 3 runs (144 to 167 atoms): 239 to 429 s each on 16 vCPUs (AMD EPYC).", "r²SCAN single point in our DFT code (144 atoms): 914 s on 16 vCPUs (AMD EPYC).", "r²SCAN single point in our DFT code, 2 runs (154 to 167 atoms): 350 to 365 s each on 16 vCPUs (AMD EPYC, Intel Xeon)."]}